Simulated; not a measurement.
{"formula": "ScTaO4", "space_group": "P2/c", "property": "point defect", "of": {"defect": "Mg on Sc's site"}, "method": {"name": "HSE06 supercell at one k-point, with the atoms relaxed from where r²SCAN left them after a search in PBEsol, and corrected for its size, with r²SCAN's changes of energy in a larger supercell of 240 atoms", "program": "VASP 6.6.1, with our DFT code for the band gap and the permittivities, and pydefect 0.10.1 for the correction", "known_error": "Only two deep acceptors' levels were checked, which were 0.06 and 0.13 eV deeper than measured; it binds localised holes less deeply than our study in r²SCAN, by up to 2 eV in the widest gaps; those tests had no larger supercell and no relaxation in the hybrid."}, "notes": ["Charges from +3 to −1 were calculated, in a supercell of 96 atoms whose images lie 11.2 Å apart. There, at one mean-value k-point, away from Γ, VASP relaxed 37 defect structures with PBEsol, and then, with r²SCAN, the best at each charge that the defect held. A relaxation stops, often at its first step in the second functional, once it is predicted to gain under 4 meV more in the first or 8 meV in the second, and that gain is counted. One that runs out of steps may have up to 50 meV left. The size correction (after Kumagai and Oba) uses a static permittivity of 19 to 28 by axis.", "In such a compound of Ta, HSE06's gap may be too wide as well as too narrow, and the levels' depths err with it.", "The remaining notes are on the crystal's structure and ground state.", "In a wide-gap oxide of Ti, V, Nb, Ta, Mo or W, the gap in r²SCAN is typically 0 to 15% below the measured edge of absorption, by our tests."], "caution": "Some of these results are doubtful; see the notes after them.", "structure": {"cell": {"a": 4.806, "b": 5.69, "c": 5.111, "beta": 91.41}, "sites": [["Sc", "2e", 0, 0.177, 0.25], ["Ta", "2f", 0.5, 0.6777, 0.25], ["O", "4g", 0.2358, 0.1159, 0.5944], ["O", "4g", 0.2824, 0.3932, 0.0646]], "relaxed_in": "r²SCAN", "starting_structure": "a calculated one from the Materials Project"}, "values": {"host_band_gap_eV": 5.82, "stable_charges": null, "transition_levels": [{"charges": "+3/+2", "above_valence_band_eV": null, "below_conduction_band_eV": null}, {"charges": "+2/+1", "above_valence_band_eV": null, "below_conduction_band_eV": null}, {"charges": "+1/-1", "above_valence_band_eV": 0.93, "below_conduction_band_eV": 4.89}]}, "ground_state": {"method": "r²SCAN", "program": "our DFT code", "energy_above_hull_meV_per_atom": 0, "magnetic_order": "none"}, "notes_on_the_results": {"notes": ["VASP then relaxed the perfect cell and five of the defect's structures in HSE06, on the same lattice. The perfect cell's atoms moved by up to 0.01 Å, which gained 0.05 eV, and the defect's structures were given the same moves beforehand. The valence-band top is the perfect cell's highest level, moved by r²SCAN's step from its k-point to the true top. The gap of 5.82 eV is HSE06's by our DFT code on r²SCAN's structure, plus the 0.02 eV by which relaxing widened it at the cell's k-point. These values leave out spin–orbit coupling, which hardly changes the ground state's gap.", "With r²SCAN, VASP also relaxed the states that are stable or nearly so in a larger supercell, of 240 atoms whose images lie 15.4 Å apart, and corrected them likewise. That changed their energies by +0.20 eV at +3, +0.06 eV at +1, −0.01 eV at 0 and 0.00 eV at −1. HSE06 wasn't run in that cell, and its energies at those charges are given the same changes.", "The charge +2 wasn't run in the larger supercell, and so has no change. With the nearest other charge's change instead, some of the results would differ. That leaves the list of stable charges and the levels (+3/+2) and (+2/+1) unsettled.", "As the Fermi level rises through the gap, the defect's charge seems to go from +3 to +2, then +1, then −1. (+3/+2) isn't settled, and came out 0.67 eV above the valence-band top and 5.15 eV below the conduction-band bottom. (+2/+1) isn't settled, and came out 0.68 eV above the valence-band top and 5.14 eV below the conduction-band bottom. (+1/−1) lies 0.93 eV above the valence-band top and 4.89 eV below the conduction-band bottom. It takes more than one electron at once (negative U), and there the charge 0 lies 0.12 eV higher.", "Counting from the valence-band top, the study from r²SCAN's energies, in HSE06's gap of 5.80 eV on r²SCAN's structure, has (+3/0) unsettled at 0.57 eV; (0/−1) at 1.03 eV. That study's energy at a charge of 0 isn't plain r²SCAN's, whose self-interaction tends to spread a carrier. The trapped hole's energy is taken from its orbital, as calculated in the same structure without that carrier. That study's figures are by VASP.", "At a charge of −1, it has 6 O at 2.10 to 2.17 Å, where Sc had 6 O at 2.08 to 2.18 Å. At a charge of +1, it has 6 O at 2.00 to 2.20 Å, where Sc had 6 O at 2.08 to 2.18 Å. At a charge of +2, with one unpaired electron and 78% of the atoms' spin on one O, it has 6 O at 1.98 to 2.21 Å, where Sc had 6 O at 2.08 to 2.18 Å, and 2 O atoms have moved 0.7 Å off their sites. At a charge of +3, it has 4 O at 1.94 to 2.06 Å, where Sc had 6 O at 2.08 to 2.18 Å (of which 2 O are now 2.50 to 2.77 Å away), and lies 0.4 Å off the site, and one O atom has moved 1.7 Å off its site.", "The defect's own relaxation in HSE06 gained 0.09 eV at +3, 0.67 eV at +2, 0.02 eV at +1, 0.02 eV at 0 and 0.00 eV at −1. With self-interaction taken out, the study in r²SCAN traps a hole 1.03 eV from the valence-band top, at a charge of 0. Methods can differ by half an eV or more on such a carrier, even on one structure.", "The following capture's numbers are only for information, and aren't settled, since one of its two states isn't counted as stable. At a charge of 0 the defect can capture an electron from the conduction-band bottom, which frees 5.01 eV. The atoms then move, by 3.1 amu^½ Å in mass-weighted distance, and give 1.51 eV to phonons, so the emission peaks at 3.49 eV. Of that relaxation, 0.33 eV is the correction for the cell's size, mostly for the ions' polarisation beyond it. The motion and its forces are only those within the cell. By the forces that set off that motion, the phonons' mean energy is 54 meV, and so the Huang–Rhys factor is 28. That makes the band 0.68 eV wide at half its height in the cold, and 0.76 eV at 300 K. The two states' parabolas cross 2.0 eV up, which is the classical barrier to capture without light. Any error in HSE06's gap passes into these energies. This capture is at the level (0/−1), 0.82 eV above the valence-band top and 5.01 eV below the conduction-band bottom. That isn't among the levels above, since the state at a charge of 0 misses being stable by 0.12 eV where it comes nearest. In that state, with one unpaired electron and 78% of the atoms' spin on one O, it has 6 O at 2.07 to 2.16 Å, where Sc had 6 O at 2.08 to 2.18 Å.", "This Mg has no valence electron left to give once the defect's charge is −1, so at +1 and +3 the further holes are on the host's atoms, some of which may have formed a new bond. Only the nearest neighbours are listed, so longer bonds may be left out.", "The remaining notes are on the crystal's structure and ground state.", "Learned potentials relaxed some other structures of this formula and put them higher, and DFT didn't calculate them, so one may still be lower."]}, "run_times": {"this_property": ["Our DFT code, r²SCAN single point (12 atoms, 72 k-points): 14 s on 4 vCPUs (AMD EPYC 7R43).", "Our DFT code, HSE06 single point with band energies (12 atoms, 40 k-points, bands at 13 k-points): 68 s on 16 vCPUs (AMD EPYC).", "Our DFT code, r²SCAN single point with band energies (12 atoms, 144 k-points, bands at 4 k-points): 10 s on 4 vCPUs (AMD EPYC).", "Our DFT code, r²SCAN DFPT Γ-point phonons, permittivity and Born charges with their ground state (12 atoms, 72 k-points, further k-points of its own for the field's response): 18 s on 16 vCPUs (AMD EPYC).", "pydefect, finite-size charge corrections, 54 runs: 2 to 4 s each on 4 vCPUs, summing to 2.0 min.", "Its runs, timed or not, include those on the perfect crystal, and the semilocal search for the defect's structures."]}}